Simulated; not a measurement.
{"formula": "Y3ScSb2", "space_group": "Immm", "property": "relaxed structure and formation energy", "method": {"name": "r²SCAN+rVV10", "program": "dft", "known_error": "On compounds with a large volume per atom in our tests, it missed measured formation enthalpies by 0.06 eV per atom and volumes by 1.7% on average. Its competing phases and elements may have used any of our builds. Put on one zero, their energies agreed within 0.13 meV per atom in nine of ten, but about one magnetic run in fifty ended in another state."}, "notes": ["A learned potential took the relaxation's first steps, and DFT finished it. No distortion of lower symmetry was looked for, except any that an order of spins or orbitals brings, so the crystal may be unstable against one.", "The values with spin–orbit coupling rest on a further run, with no atom moved and the spins started along c. All the others leave it out.", "The hull is built from a list of measured and predicted phases of these elements, in the same method. Most of those were relaxed by a learned potential and then loosely by DFT, which in a few left the potential's cell as it was.", "In our tests the cohesive energies of 22 transition metals missed by 0.4 eV per atom on average, and a compound carries its elements' errors in proportion.", "The states at the Fermi level are averaged over about 0.1 eV.", "A label such as Y1 counts that element's sites, in the structure's order.", "The formation energy is relative to hcp Y (ferromagnetic in r²SCAN+rVV10, unlike the real metal; the moments lower that metal by about 40 meV per Y atom), hcp Sc (ferromagnetic in r²SCAN+rVV10, unlike the real metal; the moments lower that metal by about 40 meV per Sc atom) and rhombohedral Sb.", "Our list of phases has no other structure of this formula, so none was compared.", "r²SCAN+rVV10 can give a metal moments that are too large, or that the real one lacks, and can choose the wrong order."], "values": {"formation_energy_eV_per_atom": -0.979, "energy_above_hull_meV_per_atom": 32, "cohesive_energy_eV_per_atom": 4.79, "band_gap_eV": 0.0, "states_at_fermi_level_per_eV_per_atom": 0.89, "unenhanced_sommerfeld_coefficient_mJ_per_K2_per_mol_of_atoms": 2.11, "density_g_per_cm3": 5.73, "volume_Å3_per_atom": 26.83, "magnetic_order": "ferromagnetic", "kind_of_order_is_decided_in_this_method": true, "net_moment_μB_per_formula_unit": 2.49, "formation_energy_with_spin_orbit_eV_per_atom": -0.979, "band_gap_with_spin_orbit_eV": 0.0, "states_at_fermi_level_with_spin_orbit_per_eV_per_atom": 0.88, "dimensions_of_bonding": 3, "is_polar": false, "nearest_neighbours_Å": {"Y–Sc": 3.11, "Sc–Sb": 3.12, "Y–Sb": 3.13}, "neighbours": {"Y1": "4 Sc at 3.11 Å, 4 Sb at 3.16 Å and 4 Y at 3.68 Å [distorted cuboctahedron]", "Y2": "5 Sb (1 at 3.13 and 4 at 3.19 Å), 6 Y (2 at 3.68 and 4 at 3.93 Å) and 2 Sc at 3.71 Å", "Sc": "8 Y (4 at 3.11 and 4 at 3.71 Å) and 4 Sb at 3.12 Å [distorted cuboctahedron]", "Sb": "2 Sc at 3.12 Å and 7 Y (1 at 3.13, 2 at 3.16 and 4 at 3.19 Å)"}, "lowest_mixture_of_other_formulas": [{"formula": "YScSb", "space_group": "P4/nmm", "share_of_atoms": 0.5, "formation_energy_eV_per_atom": -1.03, "structure_is_by_analogy": true}, {"formula": "Y5Sb3", "space_group": "P6_3/mcm", "share_of_atoms": 0.444, "formation_energy_eV_per_atom": -1.117, "structure_is_from": "the Materials Project"}, {"formula": "Y", "share_of_atoms": 0.056}], "energy_above_that_mixture_meV_per_atom": 32}, "structure": {"cell": {"a": 4.342, "b": 4.444, "c": 16.683}, "sites": [["Y", "2a", 0, 0, 0], ["Y", "4j", 0.5, 0, 0.178], ["Sc", "2c", 0.5, 0.5, 0], ["Sb", "4j", 0.5, 0, 0.3655]], "relaxed_in": "r²SCAN+rVV10", "before_relaxation": {"source": "a calculated one from the Alexandria database", "space_group": "Immm", "cell": {"a": 4.358, "b": 4.475, "c": 16.696}, "sites": [["Y", "2a", 0, 0, 0], ["Y", "4j", 0.5, 0, 0.1773], ["Sc", "2c", 0.5, 0.5, 0], ["Sb", "4j", 0.5, 0, 0.365]]}}, "run_times": {"relaxation_and_ground_state": ["The learned potential PET-MAD, first guess at the structure, which DFT may not use (6 atoms): 11 s on 4 vCPUs (AMD EPYC).", "r²SCAN+rVV10 single point, 7 runs (6 atoms): from 5 s (240 k-points, light settings) to 31 s (288 k-points, spin-polarised, light settings) on 4 vCPUs, summing to 91 s.", "r²SCAN+rVV10 single point, 11 runs (spin-polarised): from 7 s (12 atoms, 120 k-points, light settings) to 50 s (24 atoms, 108 k-points, light settings) on 16 vCPUs, summing to 4.0 min.", "r²SCAN+rVV10 relaxation, 2 runs (spin-polarised): 9 s (6 atoms, 243 k-points, 5 steps) and 20 s (12 atoms, 256 k-points, 4 steps) on 16 vCPUs (AMD EPYC).", "r²SCAN+rVV10 single point (24 atoms, 72 k-points, spin-polarised, light settings): 1.9 min on 16 vCPUs (AMD EPYC).", "r²SCAN+rVV10 single point with band energies (6 atoms, 512 k-points, bands at 229 k-points, spin-polarised): 22 s on 16 vCPUs (AMD EPYC).", "r²SCAN+rVV10 single point with density of states (6 atoms, 147 k-points, 1,176-point k-mesh for the density of states, spin-polarised): 12 s on 16 vCPUs (AMD EPYC).", "r²SCAN+rVV10+SOC single point with density of states (6 atoms, 147 k-points, 1,176-point k-mesh for the density of states): 54 s on 16 vCPUs (Intel Xeon).", "Together these used 2.2 vCPU-hours."]}}